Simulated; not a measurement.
{"formula": "Ba2CaUO6", "space_group": "P2_1/c", "property": "electric field gradients and quadrupole couplings", "method": {"name": "r²SCAN", "program": "dft", "known_error": "In our tests on 74 crystals, 83 quadrupole couplings of various elements lay typically 10% from the measured ones, and within 25% four times in five, though small ones can be far off."}, "notes": ["The gradients are for atoms at rest. Vzz is the tensor's principal value of largest size. A coupling is the size of eQVzz/h, for the isotope's tabulated quadrupole moment Q (Stone, IAEA, INDC(NDS)-0833, 2021). A site's number counts its element's sites in the structure's order. The gradients are calculated with harder PAW data than usual, which can change the gradients at elements other than U by about a tenth.", "Spin–orbit coupling is left out, which can move the gradients at and beside U. In our tests it moved some heavy elements' by next to nothing, and Bi's in Bi₂Se₃ by over half.", "The remaining notes are on the crystal's structure and ground state.", "Where empty 5f levels set the gap, that in r²SCAN can be far narrower than a hybrid functional's, and we haven't tested it against measurement.", "With spin–orbit coupling a gap in r²SCAN is usually too narrow, so it needn't be nearer the real one than the gap without."], "caution": "Some of these results are doubtful; see the notes after them.", "structure": {"cell": {"a": 6.17, "b": 6.131, "c": 10.623, "beta": 125.37}, "sites": [["Ba", "4e", 0.2552, 0.0179, 0.7496], ["Ca", "2a", 0, 0, 0], ["U", "2d", 0.5, 0, 0.5], ["O", "4e", 0.1937, 0.012, 0.2649], ["O", "4e", 0.2792, 0.7141, 0.0367], ["O", "4e", 0.3271, 0.2402, 0.0396]], "relaxed_in": "r²SCAN", "starting_structure": "a calculated one from the Materials Project"}, "values": {"sites": {"Ba": {"Vzz_1e21_V_per_m2": -7.06, "asymmetry": 0.06, "isotope": "137Ba", "quadrupole_coupling_size_MHz": 40.3, "highest_NQR_line_MHz": 20.2}, "Ca": {"Vzz_1e21_V_per_m2": -0.51, "asymmetry": 0.69, "isotope": "43Ca", "quadrupole_coupling_size_MHz": 0.499, "highest_NQR_line_MHz": 0.101}, "U": {"Vzz_1e21_V_per_m2": -7.94, "asymmetry": 0.91, "Vzz_axis": "at 48° to its shortest bond (to O)"}, "O1": {"Vzz_1e21_V_per_m2": -0.76, "asymmetry": 0.16, "isotope": "17O", "quadrupole_coupling_size_MHz": 0.469, "highest_NQR_line_MHz": 0.14}, "O2": {"Vzz_1e21_V_per_m2": -0.55, "asymmetry": 0.51, "isotope": "17O", "quadrupole_coupling_size_MHz": 0.343, "highest_NQR_line_MHz": 0.098}, "O3": {"Vzz_1e21_V_per_m2": -0.53, "asymmetry": 0.74, "isotope": "17O", "quadrupole_coupling_size_MHz": 0.327, "highest_NQR_line_MHz": 0.09}}}, "ground_state": {"method": "r²SCAN", "program": "dft", "energy_above_hull_meV_per_atom": 0, "magnetic_order": "none"}, "notes_on_the_results": {"notes": ["Where the asymmetry is near 1, Vzz's sign and axis say little."]}, "run_times": {"this_property": ["r²SCAN single point with electric field gradients (20 atoms, 108 k-points, 800 eV cutoff): 23 s on 16 vCPUs (AMD EPYC)."]}}